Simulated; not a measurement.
{"material": "amorphous Ga₇₄In₁₆Zn₁₀ oxide", "family": "amorphous oxide semiconductors", "design": {"base": "Ga", "second": "In", "second_percent": 16, "third": "Zn", "third_percent": 10, "fourth": null, "fourth_percent": 0}, "nominal_atomic_percent": {"Ga": 30.2, "In": 6.53, "O": 59.18, "Zn": 4.08}, "method": "The learned potential PET-MAD-S 1.6 cooled 6 melts of about 100 atoms (starting temperature 2900 to 3500 K) at 63 to 77 K/ps, with its pressure corrected to DFT's, to 45% of their starting temperature, and then to 300 K in a few ps. r²SCAN+rVV10 then relaxed each glass's atoms and volume at 0 K. Springs kept the hot anions from pairing. So fast a quench leaves more disorder than a real glass has, and the composition may really crystallise or unmix. VASP then calculated the cells in r²SCAN+rVV10 at one k-point, without spin. A cell counts as relaxed if no force is over 0.15 eV/Å. A learned potential proposes how the ions follow a strain or a field, and directions in which it slides are pinned. That can leave one cell's modulus a fifth too high. The moduli are Voigt's averages, an upper bound. Neighbours are counted within 1.32 times the cation's usual distance to its three nearest anions, and their means are over the cations. The mean bond length averages each kind of bond's median. The formation energy is from the elements' crystals and molecules, whose runs had their own cutoff and k-meshes, with no correction. The electrons' responses are plain r²SCAN's. The spectrum is of independent electrons on a finer mesh, with the empty bands raised by HSE06's shift. Tauc's line is fitted where α is 30,000 to 200,000 per cm, and no gap is given where it ends well below the cells' lowest transitions. The index is at 633 nm, from ε∞ in a finite field, with that spectrum's dispersion.", "check_against_measurements": {"summary": "Against measurements on dense films and bulk glasses of oxides and oxynitrides, this method's mean error, and its root-mean-square error in a change, were: density 1% low and 5% (45 cases); Young's modulus 18% low and 21% (29 cases); index 1% high and 3% (34 cases); dielectric constant κ 3% low and 37% (76 cases); Tauc gap 13% low and 23% (31 cases, and 1 with no value). Over amorphous materials of all sorts, they were 1% high and 2% for 50 bond lengths, and 1% high and 13% for 53 coordination numbers. No formation energy or thermal conductivity was compared.", "properties": {"density": {"bar": "met", "least_change_taken_as_resolved": "12%"}, "Young's modulus": {"bar": "missed, with an error in a change of 21% (23% among films), against a bar of 11% and 64% for predicting no change", "least_change_taken_as_resolved": "26%"}, "refractive index": {"bar": "missed, with an error in a change of 4.1% among films, against a bar of 3.5% and 19% for predicting no change", "least_change_taken_as_resolved": "7%"}, "dielectric constant κ": {"bar": "missed, with an error in a change of 37% (45% among films), against a bar of 15% and 90% for predicting no change", "least_change_taken_as_resolved": "57%"}, "mean bond length": {"bar": "missed, with an error in a change of 2.7% among films, against a bar of 2% and 22% for predicting no change", "least_change_taken_as_resolved": "4%"}, "mean coordination number": {"bar": "missed, with an error in a change of 13% (15% among films), against a bar of 10% and 69% for predicting no change", "least_change_taken_as_resolved": "17%"}}}, "density_g_per_cm3": {"mean": 5.659, "standard_error": 0.036, "cells": 6}, "youngs_modulus_gpa": {"mean": 111.497, "standard_error": 1.517, "cells": 6}, "refractive_index": {"mean": 1.957, "standard_error": 0.006, "cells": 4}, "static_dielectric_constant": {"mean": 12.905, "standard_error": 0.342, "cells": 4}, "mean_coordination": {"mean": 4.742, "standard_error": 0.032, "cells": 6}, "mean_bond_length_angstrom": {"mean": 1.954, "standard_error": 0.006, "cells": 6}, "formation_energy_ev_per_atom": {"mean": -1.934, "standard_error": 0.006, "cells": 6}, "reuss_lower_bound_on_youngs_modulus_gpa": 103.778, "neighbours": {"Ga": {"O": {"number": 4.558, "median_distance_angstrom": 1.893}}, "In": {"O": {"number": 5.641, "median_distance_angstrom": 2.15}}, "O": {"Ga": {"number": 2.331, "median_distance_angstrom": 1.893}, "In": {"number": 0.621, "median_distance_angstrom": 2.15}, "Zn": {"number": 0.316, "median_distance_angstrom": 2.021}}, "Zn": {"O": {"number": 4.667, "median_distance_angstrom": 2.021}}}, "notes_on_the_results": {"remarks": ["HSE06's highest filled and lowest empty levels at Γ, which may be a defect's, lie 2.88, 2.98, 3.04, 2.73 eV apart in the cells. It puts the six levels on each side of the gap 1.23 eV further apart, on average, than r²SCAN does.", "No Tauc gap is given, since the fitted line ends below the cells' lowest transitions.", "The cells' own indices are 1.966, 1.947, 1.969, 1.947, and those cells' mean density is 5.671 g/cm³."]}, "run_times": ["melt and quench on the learned potential PET-MAD-S 1.6 (with VASP's single points, to correct its pressure), 6 runs (98 to 103 atoms): 3,128 to 4,544 s each on 16 vCPUs (AMD EPYC).", "r²SCAN+rVV10 relaxation in VASP, 6 runs (98 to 103 atoms): 1,105 to 4,622 s each on 16 vCPUs (AMD EPYC).", "r²SCAN response to a field in VASP, 4 runs (98 to 103 atoms): 1,813 to 3,137 s each on 16 vCPUs (AMD EPYC, Intel Xeon).", "r²SCAN+rVV10 force constants in VASP, 4 runs (98 to 103 atoms): 1,413 to 2,549 s each on 16 vCPUs (AMD EPYC, Intel Xeon).", "r²SCAN+rVV10 elastic constants in VASP, 6 runs (98 to 103 atoms): 2,590 to 4,509 s each on 16 vCPUs (AMD EPYC).", "HSE06 levels in VASP, 4 runs (98 to 103 atoms): 380 to 962 s each on 16 vCPUs (AMD EPYC).", "r²SCAN optical spectrum in VASP, 4 runs (98 to 103 atoms): 1,164 to 2,980 s each on 16 vCPUs (AMD EPYC, Intel Xeon)."]}